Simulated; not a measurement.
{"formula": "Fr2KH3", "space_group": "Immm", "property": "spin–orbit splittings at the band edges", "method": {"name": "r²SCAN with spin–orbit coupling", "program": "dft", "known_error": "In our tests on 11 semiconductors with no atom heavier than tellurium, r²SCAN's split-off energies were typically 5% under the measured ones (in Carrier and Wei, arXiv:cond-mat/0403409), while its gaps are usually too narrow, and its spin splittings have had only one test against measurement (Sakano et al., arXiv:1205.3005)."}, "notes": ["The bands, and so the gap, were made self-consistent with spin–orbit coupling, with no atom moved.", "The crystal has an inversion, which with time reversal keeps every level twofold, so no band's spins are split.", "Coordinates of k are in the reciprocal axes of the conventional cell.", "The remaining notes are on the crystal's structure and ground state.", "Nearly all the compounds of Fr from which the hull is built are copies of like elements' compounds, so a missing competing phase is likelier than usual.", "The gap in r²SCAN+rVV10 is typically 20 to 30% too narrow, by our tests."], "structure": {"cell": {"a": 4.271, "b": 6.215, "c": 13.226}, "sites": [["Fr", "4i", 0, 0, 0.3307], ["K", "2a", 0, 0, 0], ["H", "2d", 0.5, 0, 0.5], ["H", "4j", 0.5, 0, 0.1422]], "relaxed_in": "r²SCAN+rVV10", "starting_structure": "a guess, made by putting other elements into another crystal's structure, with its cell estimated from like compounds, by learned potentials and a fit to DFT's volumes"}, "values": {"r²SCAN_gap_without_the_coupling_eV": 2.55, "r²SCAN_gap_with_the_coupling_eV": 2.53, "valence_top_at": "zone-boundary point k = (0, 0.5, 0.5)", "conduction_bottom_at": "zone-boundary point k = (0.5, 0.5, 0)", "valence_spin_splitting_meV": 0, "valence_spin_splitting_coefficient_α_eV_Å": 0, "conduction_spin_splitting_meV": 0, "conduction_spin_splitting_coefficient_α_eV_Å": 0}, "ground_state": {"method": "r²SCAN+rVV10", "program": "dft", "energy_above_hull_meV_per_atom": 23, "magnetic_order": "none"}, "notes_on_the_results": {"notes": ["Without the coupling, neither edge is a threefold level that lies clear of the other bands, so no split-off energy is given."]}, "run_times": {"this_property": ["r²SCAN single point, 2 runs (6 atoms): 12 s (240 k-points) and 13 s (48 k-points) on 4 vCPUs (Intel Xeon).", "r²SCAN single point with band energies, 2 runs (6 atoms, 48 k-points): 7 s (bands at 18 k-points) and 13 s (bands at 80 k-points) on 4 vCPUs (Intel Xeon).", "r²SCAN+SOC single point with band energies (6 atoms, 48 k-points, with a search for the band edges over many further k-points): 39 s on 16 vCPUs (Intel Xeon).", "Together these used 13 vCPU-minutes."]}}